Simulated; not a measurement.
{"formula": "ZrCoPt2", "space_group": "P4/mmm", "property": "magnetic moments under pressure", "method": {"name": "r²SCAN, from cells of slightly less and more volume with the shape and atoms relaxed, at 0 K", "program": "dft", "known_error": "In our tests of r²SCAN on three strongly magnetic metals, the net moment's fall with pressure was within 12% of the measured one in two of them, but three times too small in YFe₂, and in 29 crystals whose d ln m/d ln V was 1 or more, another meta-GGA found no magnetic order in half, and typically differed by a factor of two in the rest."}, "notes": ["The values leave out spin–orbit coupling.", "The remaining notes are on the crystal's structure and ground state.", "r²SCAN puts the magnetic metals Cr, Fe and Co too low in energy beside many of their compounds, so one that has been made can seem unstable, most of all where that element is among its competing phases.", "r²SCAN can give a metal moments that are too large, or that the real one lacks, and can choose the wrong order."], "structure": {"cell": {"a": 3.944, "c": 3.947}, "sites": [["Zr", "1a", 0, 0, 0], ["Co", "1c", 0.5, 0.5, 0], ["Pt", "2e", 0, 0.5, 0.5]], "relaxed_in": "r²SCAN", "starting_structure": "a calculated one from the Alexandria database"}, "values": {"log_moment_slope_with_log_volume": 1.69, "hydrostatic_bulk_modulus_GPa": 207}, "ground_state": {"method": "r²SCAN", "program": "dft", "energy_above_hull_meV_per_atom": 51, "magnetic_order": "antiferromagnetic"}, "notes_on_the_results": {"notes": ["With 2% less and more volume (steps of 0.02 in ln V), and the shape and atoms relaxed, in the same magnetic order, the pressure changes by +4.34 and −3.94 GPa, which is a bulk modulus of 207 GPa. Each 1% of volume changes a by 0.37% and c by 0.26%.", "The integral of the spin density's size, which is 0.48 μB per atom, changes by −3.45% when squeezed and by +3.33% when stretched, so d ln m/d ln V is 1.69."]}, "run_times": {"this_property": ["r²SCAN relaxation in a fixed cell, 5 runs (8 atoms, 810 k-points, spin-polarised, 1 step): 7 to 27 s each on 16 vCPUs, summing to 72 s."]}}